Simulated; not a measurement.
{"formula": "Ba4ZrSe6", "space_group": "R-3c", "property": "dielectric response", "method": {"name": "r²SCAN perturbation theory for the field, and r²SCAN+rVV10 finite displacements for the vibrations, at 0 K", "program": "dft", "known_error": "In our tests against measurements, in r²SCAN, electronic permittivities over 5, in transition metals' compounds, were typically 16% too high (12 crystals), and static ones under 20 in those compounds were 13% off (10, mostly measured at room temperature)."}, "notes": ["The indices and the reflectance, at normal incidence, hold well below the gap and above the vibrations, and the polarisability is by Clausius and Mossotti's relation. A single permittivity is a mean over directions, and the single index and the reflectance follow from the mean electronic permittivity. The principal indices are listed lowest first, and the birefringence is their spread.", "Tensors have x along a and y in the plane of a and b, and a Born tensor is that of the atom at its site's listed position, with a row for each direction of the field. An element's sites are numbered in the structure's order.", "The listed frequencies are harmonic, at Γ and transverse, with each degenerate set given once. Stability away from Γ wasn't calculated.", "The remaining notes are on the crystal's structure and ground state.", "The gap in r²SCAN+rVV10 is typically 20 to 30% too narrow, by our tests."], "structure": {"cell": {"a": 12.453, "c": 15.517}, "sites": [["Ba", "6a", 0, 0, 0.25], ["Ba", "18e", 0.3748, 0, 0.25], ["Zr", "6b", 0, 0, 0], ["Se", "36f", 0.0282, 0.1907, 0.3985]], "relaxed_in": "r²SCAN+rVV10", "starting_structure": "a guess, made by putting other elements into another crystal's structure, and relaxing or resizing it with learned potentials"}, "values": {"static_permittivity": 17.0, "electronic_permittivity": 6.19, "ionic_permittivity": 10.8, "refractive_index": 2.49, "principal_refractive_indices": [2.487, 2.487, 2.491], "birefringence": 0.003, "reflectance_below_the_gap": 0.182, "electronic_polarisability_Å3_per_formula_unit": 52.6, "static_permittivity_tensor": [[17.3, 0, 0], [0, 17.3, 0], [0, 0, 16.4]], "electronic_permittivity_tensor": [[6.19, 0, 0], [0, 6.19, 0], [0, 0, 6.2]], "born_charges_e": [{"site": "Ba1", "mean": 2.52, "tensor": [[1.67, 0, 0], [0, 1.67, 0], [0, 0, 4.23]]}, {"site": "Ba2", "mean": 2.72, "tensor": [[2.57, 0, 0], [0, 3.2, 0.65], [0, 0.51, 2.39]]}, {"site": "Zr", "mean": 5.51, "tensor": [[5.5, 0.34, 0], [-0.34, 5.5, 0], [0, 0, 5.53]]}, {"site": "Se", "mean": -2.7, "tensor": [[-2.29, 0.54, -0.41], [0.29, -2.98, 0.68], [-0.31, 0.62, -2.82]]}], "infrared_active_frequencies_cm-1": [66, 66, 68, 72, 86, 87, 97, 100, 118, 119, 128, 134, 139, 142, 160, 185, 191], "permittivity_that_each_adds": [0.0, 0.02, 0.35, 0.01, 0.15, 0.0, 0.1, 4.81, 0.04, 1.98, 0.0, 0.02, 1.01, 0.32, 1.4, 0.28, 0.31], "other_optical_frequencies_cm-1": [37, 61, 70, 73, 74, 80, 81, 89, 92, 96, 97, 104, 109, 115, 119, 133, 140, 151, 152, 156, 158, 163, 190, 192, 193], "highest_polar_longitudinal_frequency_cm-1": 224}, "ground_state": {"method": "r²SCAN+rVV10", "program": "dft", "energy_above_hull_meV_per_atom": 0, "magnetic_order": "none"}, "notes_on_the_results": {"notes": ["Of the 10.8 that the ions add to the mean permittivity, 4.81 comes from the vibration at 100 cm⁻¹ (kinetic energy 55% Ba and 45% Se), 1.98 from that at 119 cm⁻¹ (62% Se and 38% Ba) and 1.40 from that at 160 cm⁻¹ (67% Zr and 30% Se). The lowest vibration that adds 0.1 or more is at 68 cm⁻¹ (82% Ba and 10% Se), and adds 0.35. The polar vibrations' mean frequency, weighted by what each adds and taken over inverse squares, is 111 cm⁻¹.", "The lowest optical vibration's kinetic energy is 66% Ba and 34% Se, and the highest one's 100% Se.", "The structure's symmetry forbids piezoelectricity."]}, "run_times": {"this_property": ["r²SCAN+rVV10 finite-difference Γ-point phonons with their ground state (22 atoms, 3×3×3 k-mesh): 96 s on 16 vCPUs (AMD EPYC).", "r²SCAN DFPT permittivity and Born charges with their ground state (22 atoms, 3×3×3 k-mesh, further k-points of its own for the field's response): 30 s on 16 vCPUs (AMD EPYC).", "Together these used 34 vCPU-minutes."]}}